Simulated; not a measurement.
{"formula": "CrRh6Ir2", "space_group": "C2/m", "property": "Bader charges", "method": {"name": "r²SCAN, with Bader's analysis of the density", "program": "our DFT code", "known_error": "In our tests on over 100 crystals, our DFT code's and VASP's mean charges of an element differed by 0.01 e in the median, and by about 0.3 e at most, in perchlorates, where our DFT code's match a calculation with all the electrons."}, "notes": ["Sites are numbered by element in the order of the structure's list, and are given only where an element's atoms differ by 0.05 e or more.", "A Bader charge is not an oxidation state: in a salt it's usually smaller, and in an alloy it also counts how the atoms share the space.", "Our own script averages the atoms' charges, and gives any maximum of the density on a bond between two like atoms of a non-metal or metalloid to those atoms.", "Electrons between the atoms, as in an electride, count as an atom's unless the density has a maximum there.", "The values leave out spin–orbit coupling.", "The remaining notes are on the crystal's structure and ground state.", "r²SCAN puts the magnetic metals Cr, Fe and Co too low in energy beside many of their compounds, so one that has been made can seem unstable, most of all where that element is among its competing phases.", "r²SCAN can give a metal moments that are too large, or that the real one lacks, and can choose the wrong order."], "structure": {"cell": {"a": 13.993, "b": 2.697, "c": 6.73, "beta": 103.3}, "sites": [["Cr", "2a", 0, 0, 0], ["Rh", "4i", 0.0731, 0, 0.6684], ["Rh", "4i", 0.2565, 0, 0.3279], ["Rh", "4i", 0.338, 0, 0.0021], ["Ir", "4i", 0.4084, 0, 0.6735]], "relaxed_in": "r²SCAN", "starting_structure": "a calculated one from the Alexandria database"}, "values": {"mean_charges_e": {"Cr": 1.03, "Rh": -0.06, "Ir": -0.33}, "charges_of_unlike_sites_e": {"Rh1": -0.05, "Rh2": -0.01, "Rh3": -0.13}, "mean_basin_volumes_Å3": {"Cr": 9.2, "Rh": 13.8, "Ir": 15.7}}, "ground_state": {"method": "r²SCAN", "program": "our DFT code", "energy_above_hull_meV_per_atom": 30, "magnetic_order": "antiferromagnetic"}, "run_times": {"this_property": ["Our DFT code, r²SCAN single point with Bader charges (18 atoms, 360 k-points, spin-polarised): 1.7 min on 16 vCPUs (AMD EPYC)."]}}